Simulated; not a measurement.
{"material": "amorphous SiO₂/largely crystalline HfO₂ with an oxide layer of 50% Rb and 50% Sr, at 10.9×10¹⁴ cations/cm²", "family": "thinner and thicker dipole layers between amorphous silica and largely crystalline hafnia", "design": {"dopant": "Rb", "codopant": "Sr", "share": 50, "cations": 12}, "added_cations_1e14_per_cm2": {"Rb": 5.44, "Sr": 5.44}, "method": "Learned potentials made this structure. NEP89 quenched the two films, and PET-MAD relaxed them, and then, with every mass set to 25 u, melted the middle of the stack at 5000 K, held it at 3200 K for 4.5 ps, cooled it to 1400 K in 9 ps and then to 100 K, and relaxed it. r²SCAN at 500 eV (PAW, Γ point, dipole correction) then relaxed it for up to 12 steps, towards 0.12 eV/Å. Atoms tagged 0 stayed where the potentials put them, and those tagged 2 moved as one body. The undoped stacks' and crystalline oxides' values were calculated beforehand in the DFT code, with the same PAW files. A threshold shift is the vacuum step of a blank, which is the same stack with a layer of HfO₂, less this stack's. The blank's layer has as many cations as this one. What HSE06 adds to the blank is taken from a blank with eight. No cell was tested for whether bonds still join the silica to the hafnia.", "check_against_measurements": "At this dose the method failed its check. With La, Al and Y, mean shifts from the blank were 0.37 V off, where predicting no shift gives 0.29, though the three came out in the measured order. From the stack with no layer, which wasn't the check's zero, they were 0.20 V off. The measured values were interpolated or scaled from other doses, and the other elements and quantities are unchecked at this one. No measured shift was compared for Rb. Measured with Sr alone, in other stacks: the most negative of five caps of unknown dose (Kirsch et al., Applied Physics Letters, 2008), whose shifts were 0.25 to 0.6 V in size (Sivasubramani et al., VLSI Symposium 2007).", "limits": "There is no silicon channel, gate metal or fixed charge, and the layer was put at the interface by hand. The potentials have no explicit long-range electrostatics. PET-MAD's energies favour large dipoles more than r²SCAN's do, so it probably exaggerates differences between layers. The slab's free faces can set its gap. The melt's height is fixed by an assumed volume for each oxide, which the added thickness mostly repeats.", "note": "This is one small glass. Its step scatters from glass to glass by 0.6 to 1.2 V, depending on the layer, so only the mean of many is a prediction. A state's shares are as the DFT code divides it among the atoms, and another division would give other shares.", "zero_of_the_shifts": "The blank only adds HfO₂ to HfO₂, which should shift nothing, yet its vacuum step lies 0.41 ± 0.05 V from that of the stack with no layer, for an unknown cause. So the zero of these shifts is unsure by about that much, and those from the blank were mostly more negative than the measured ones.", "threshold_shift_of_all_cells_V": {"mean": -2.36, "standard_error": 0.113, "cells": 120, "mean_from_the_stack_with_no_layer": -1.944}, "r2SCAN": {"vacuum_step_hafnia_less_silica_eV": -1.421, "slab_gap_eV": 3.416, "highest_filled_state_shares": {"Si": 0.05, "O": 0.95, "Hf": 0.0, "Rb": 0.0, "Sr": 0.0}, "lowest_empty_state_shares": {"Si": 0.0, "O": 0.38, "Hf": 0.61, "Rb": 0.0, "Sr": 0.0}, "threshold_shift_V": -0.341, "largest_force_left_eV_per_angstrom": 0.105, "dopants": {"Rb": {"effective_coordination_number": 5.83, "oxygen_bond_angstrom": 2.971, "share_of_its_oxygens_on_Si": 0.44, "share_of_its_oxygens_on_Hf": 0.65}, "Sr": {"effective_coordination_number": 5.53, "oxygen_bond_angstrom": 2.501, "share_of_its_oxygens_on_Si": 0.32, "share_of_its_oxygens_on_Hf": 0.79}}, "Si_O_Si_bridges": 43, "oxygens_on_one_Si": 10, "O_O_bonds": 0}, "structure_from_the_learned_potentials": {"cell_angstrom": [10.5, 10.5, 30.0], "elements": "Si O O Si O O O O O O O O O O Si O O O O Si O Si O Si O O O Si O O Si O Si Si O O O O O Si O O Si Si Si Si Si O O O O O O Si Si O O O Si Si Si Si O O O O O O Si Si O O O O Hf O O Hf Hf O O Hf O O O O O Hf Hf O O Hf Hf O O Hf O O O O O Hf O O O Hf Hf Hf O O Hf O O O Hf O O O O O O O O Hf O Hf Hf Hf Hf O O O O O O O O Hf Hf Hf Hf O O O Rb O O O Sr O Sr O Rb Rb Sr O Rb O Sr Rb Sr O Sr O Rb", "tags": "100111110011010010000000101011011001100100010100000110010011110011111001221221222221111112221121211121212221121212221122112211212111221212221111111111111111111111111", "positions_angstrom": [[5.512, 5.156, 9.654], [6.033, 1.217, 6.046], [3.886, 8.082, 8.362], [9.8, 5.573, 18.007], [10.461, 8.921, 11.192], [0.604, 5.111, 17.216], [10.189, 0.524, 9.54], [6.923, 4.354, 9.935], [4.447, 2.524, 7.773], [1.002, 2.716, 5.009], [0.995, 3.592, 11.167], [7.898, 2.326, 11.388], [8.086, 0.843, 7.732], [1.613, 7.776, 9.571], [3.244, 1.565, 8.302], [6.092, 9.52, 7.578], [1.236, 0.886, 11.588], [9.304, 9.105, 7.781], [6.905, 5.936, 5.775], [1.547, 9.244, 5.613], [5.449, 5.414, 8.025], [9.769, 4.477, 8.242], [0.288, 3.91, 7.142], [2.596, 6.413, 5.736], [5.22, 1.622, 10.901], [10.462, 9.365, 5.334], [7.962, 9.857, 9.978], [6.982, 0.121, 6.748], [0.629, 6.338, 11.614], [4.41, 4.091, 10.256], [2.14, 1.703, 5.624], [9.409, 0.443, 12.318], [5.323, 0.097, 11.437], [4.805, 9.402, 8.549], [7.857, 9.764, 5.68], [9.067, 3.291, 9.103], [2.244, 8.328, 12.203], [8.753, 5.523, 7.552], [1.642, 5.239, 5.138], [1.954, 2.27, 11.134], [5.622, 3.816, 5.873], [9.032, 7.354, 5.717], [8.516, 5.862, 5.988], [7.934, 1.068, 12.39], [4.952, 2.414, 6.222], [10.4, 0.045, 11.085], [9.152, 8.893, 6.146], [4.192, 6.049, 5.717], [2.104, 0.169, 5.072], [2.278, 7.878, 5.031], [9.487, 4.816, 5.127], [2.616, 1.998, 9.699], [9.125, 4.625, 11.369], [5.515, 5.344, 6.389], [2.284, 7.912, 8.113], [5.094, 9.562, 10.178], [2.138, 6.531, 7.291], [2.01, 1.713, 7.26], [8.847, 10.352, 8.805], [1.195, 7.853, 11.148], [0.175, 4.957, 10.905], [8.203, 3.587, 10.451], [3.814, 0.082, 8.14], [1.738, 9.137, 7.217], [0.119, 5.325, 9.332], [9.547, 7.151, 17.696], [5.55, 6.496, 10.471], [3.169, 2.631, 12.143], [4.649, 3.058, 11.504], [0.465, 4.179, 5.552], [3.65, 2.209, 5.274], [4.45, 10.246, 12.731], [7.357, 10.147, 24.924], [2.109, 3.136, 24.942], [5.906, 8.315, 20.26], [2.109, 10.141, 24.93], [4.552, 6.633, 24.991], [2.445, 8.752, 20.868], [5.981, 3.136, 23.45], [9.796, 3.14, 24.988], [7.356, 3.144, 24.918], [0.736, 10.142, 23.458], [9.798, 6.644, 24.982], [2.852, 5.193, 19.849], [3.564, 7.573, 14.509], [5.599, 9.885, 15.71], [7.567, 1.273, 13.967], [1.84, 1.382, 20.609], [4.62, 4.664, 20.727], [2.109, 6.644, 24.94], [4.552, 3.131, 24.986], [0.738, 3.143, 23.467], [1.2, 4.972, 20.827], [3.656, 8.69, 16.989], [10.121, 4.891, 23.172], [4.372, 10.494, 17.548], [2.145, 8.389, 22.978], [6.093, 10.092, 21.256], [6.099, 9.11, 18.396], [10.139, 5.422, 19.671], [7.393, 8.391, 22.973], [4.955, 7.682, 15.797], [10.12, 8.392, 23.166], [6.509, 3.738, 15.945], [2.148, 4.894, 22.985], [8.651, 8.392, 24.555], [3.401, 1.384, 24.563], [4.989, 1.313, 20.724], [1.043, 6.858, 21.427], [7.395, 4.899, 22.969], [0.773, 10.172, 18.134], [4.552, 10.134, 24.988], [5.707, 6.378, 21.311], [9.798, 10.142, 24.981], [8.648, 1.391, 24.552], [7.392, 1.392, 22.966], [4.536, 5.91, 16.744], [3.965, 7.907, 19.97], [10.12, 1.395, 23.168], [4.865, 1.385, 23.167], [5.402, 1.24, 18.86], [0.917, 10.05, 16.246], [4.87, 4.888, 23.175], [3.401, 8.383, 24.564], [5.929, 3.131, 21.321], [7.956, 8.462, 17.632], [8.648, 4.891, 24.555], [6.989, 9.65, 14.417], [5.982, 10.137, 23.456], [0.755, 3.084, 21.34], [3.435, 0.005, 21.159], [1.303, 8.482, 19.219], [2.145, 1.396, 22.978], [4.868, 8.385, 23.173], [3.454, 2.721, 20.599], [7.358, 6.643, 24.934], [5.68, 4.683, 19.127], [0.739, 6.642, 23.463], [5.987, 6.638, 23.46], [3.404, 4.885, 24.568], [6.36, 5.121, 17.237], [2.715, 0.318, 18.77], [0.82, 10.159, 21.309], [6.935, 6.942, 16.603], [8.629, 1.298, 20.488], [8.327, 9.266, 15.778], [5.503, 3.614, 12.707], [7.621, 7.456, 19.666], [7.78, 5.1, 20.486], [0.535, 1.501, 19.072], [2.689, 9.908, 14.446], [3.728, 1.162, 16.136], [7.362, 5.278, 13.602], [8.164, 7.292, 9.849], [2.55, 6.77, 17.916], [6.3, 7.871, 14.014], [8.906, 2.082, 16.449], [9.267, 9.759, 18.568], [4.481, 7.631, 12.249], [0.1, 7.57, 14.991], [5.278, 2.23, 14.639], [6.838, 10.368, 12.123], [9.699, 8.23, 20.512], [8.377, 4.755, 17.954], [2.616, 3.177, 17.555]]}, "structure_after_r2SCAN": {"cell_angstrom": [10.5, 10.5, 30.0], "elements": "Si O O Si O O O O O O O O O O Si O O O O Si O Si O Si O O O Si O O Si O Si Si O O O O O Si O O Si Si Si Si Si O O O O O O Si Si O O O Si Si Si Si O O O O O O Si Si O O O O Hf O O Hf Hf O O Hf O O O O O Hf Hf O O Hf Hf O O Hf O O O O O Hf O O O Hf Hf Hf O O Hf O O O Hf O O O O O O O O Hf O Hf Hf Hf Hf O O O O O O O O Hf Hf Hf Hf O O O Rb O O O Sr O Sr O Rb Rb Sr O Rb O Sr Rb Sr O Sr O Rb", "tags": "100111110011010010000000101011011001100100010100000110010011110011111001221221222221111112221121211121212221121212221122112211212111221212221111111111111111111111111", "positions_angstrom": [[5.51, 5.176, 9.644], [6.033, 1.217, 6.046], [3.886, 8.082, 8.362], [9.938, 5.525, 17.767], [10.459, 8.923, 11.164], [0.695, 5.052, 16.909], [10.21, 0.528, 9.51], [6.897, 4.336, 9.914], [4.447, 2.524, 7.773], [1.002, 2.716, 5.009], [0.978, 3.597, 11.175], [7.928, 2.356, 11.364], [8.086, 0.843, 7.732], [1.616, 7.771, 9.569], [3.244, 1.565, 8.302], [6.092, 9.52, 7.578], [1.229, 0.9, 11.583], [9.304, 9.105, 7.781], [6.905, 5.936, 5.775], [1.547, 9.244, 5.613], [5.449, 5.414, 8.025], [9.769, 4.477, 8.242], [0.288, 3.91, 7.142], [2.596, 6.413, 5.736], [5.204, 1.673, 10.785], [10.462, 9.365, 5.334], [7.993, 9.876, 9.979], [6.982, 0.121, 6.748], [0.622, 6.346, 11.608], [4.363, 4.156, 10.228], [2.14, 1.703, 5.624], [9.403, 0.423, 12.275], [5.309, 0.167, 11.374], [4.805, 9.402, 8.549], [7.857, 9.764, 5.68], [9.067, 3.292, 9.091], [2.227, 8.335, 12.201], [8.753, 5.523, 7.552], [1.642, 5.239, 5.138], [1.951, 2.281, 11.126], [5.622, 3.816, 5.873], [9.032, 7.354, 5.717], [8.516, 5.862, 5.988], [7.957, 1.1, 12.35], [4.952, 2.414, 6.222], [10.41, 0.048, 11.054], [9.152, 8.893, 6.146], [4.192, 6.049, 5.717], [2.104, 0.169, 5.072], [2.278, 7.878, 5.031], [9.487, 4.816, 5.127], [2.6, 2.006, 9.689], [9.114, 4.664, 11.332], [5.515, 5.344, 6.389], [2.284, 7.912, 8.113], [5.12, 9.574, 10.159], [2.138, 6.531, 7.291], [2.01, 1.713, 7.26], [8.863, 10.36, 8.792], [1.192, 7.857, 11.137], [0.174, 4.967, 10.89], [8.197, 3.613, 10.424], [3.814, 0.082, 8.14], [1.738, 9.137, 7.217], [0.134, 5.326, 9.318], [9.701, 7.109, 17.486], [5.603, 6.521, 10.447], [3.174, 2.658, 12.114], [4.636, 3.091, 11.441], [0.465, 4.179, 5.552], [3.65, 2.209, 5.274], [4.393, 10.336, 12.628], [7.577, 10.102, 24.686], [2.329, 3.091, 24.703], [6.066, 8.254, 20.048], [2.33, 10.096, 24.691], [4.773, 6.588, 24.752], [2.607, 8.707, 20.617], [6.202, 3.091, 23.211], [10.017, 3.095, 24.749], [7.577, 3.098, 24.679], [0.957, 10.096, 23.219], [10.018, 6.598, 24.743], [3.009, 5.125, 19.594], [3.647, 7.527, 14.404], [5.768, 9.907, 15.626], [7.65, 1.286, 13.933], [2.023, 1.341, 20.37], [4.779, 4.598, 20.494], [2.329, 6.598, 24.701], [4.773, 3.086, 24.747], [0.959, 3.097, 23.228], [1.374, 4.929, 20.583], [3.756, 8.681, 16.827], [10.342, 4.846, 22.934], [4.494, 10.462, 17.367], [2.366, 8.344, 22.739], [6.295, 10.041, 21.024], [6.228, 9.015, 18.195], [10.322, 5.353, 19.413], [7.614, 8.345, 22.734], [5.073, 7.676, 15.642], [10.34, 8.347, 22.928], [6.608, 3.719, 15.748], [2.368, 4.848, 22.746], [8.872, 8.346, 24.316], [3.621, 1.338, 24.324], [5.177, 1.259, 20.52], [1.234, 6.819, 21.181], [7.615, 4.854, 22.73], [0.868, 10.148, 17.945], [4.772, 10.088, 24.75], [5.89, 6.319, 21.08], [10.018, 10.096, 24.742], [8.868, 1.346, 24.313], [7.612, 1.347, 22.728], [4.664, 5.904, 16.578], [4.122, 7.834, 19.764], [10.341, 1.349, 22.929], [5.086, 1.339, 22.928], [5.567, 1.179, 18.654], [0.966, 10.032, 16.067], [5.091, 4.842, 22.936], [3.621, 8.338, 24.325], [6.125, 3.088, 21.089], [8.108, 8.398, 17.445], [8.869, 4.846, 24.316], [7.134, 9.665, 14.322], [6.203, 10.092, 23.217], [0.955, 3.047, 21.112], [3.628, -0.046, 20.926], [1.437, 8.441, 18.99], [2.365, 1.351, 22.74], [5.089, 8.34, 22.934], [3.647, 2.669, 20.369], [7.579, 6.597, 24.695], [5.841, 4.621, 18.91], [0.96, 6.597, 23.224], [6.208, 6.592, 23.222], [3.624, 4.839, 24.33], [6.492, 5.094, 17.035], [2.825, 0.263, 18.599], [1.001, 10.124, 21.073], [7.073, 6.906, 16.381], [8.782, 1.328, 20.213], [8.498, 9.197, 15.601], [5.533, 3.62, 12.62], [7.789, 7.399, 19.459], [7.945, 5.034, 20.247], [0.676, 1.499, 18.848], [2.708, 9.89, 14.343], [3.789, 1.113, 15.975], [7.354, 5.341, 13.482], [8.164, 7.316, 9.846], [2.63, 6.731, 17.664], [6.361, 7.938, 13.854], [9.073, 2.135, 16.271], [9.383, 9.722, 18.404], [4.506, 7.711, 12.146], [0.243, 7.45, 14.769], [5.343, 2.192, 14.516], [6.806, 10.461, 12.084], [9.851, 8.202, 20.327], [8.507, 4.726, 17.734], [2.691, 3.164, 17.281]]}, "run_times": ["melt and quench of 2 cells with the learned potential PET-MAD, 64 runs (165 atoms): 2,137 to 5,387 s each on 4 vCPUs (AMD EPYC, Intel Xeon).", "r²SCAN relaxation, 121 runs (165 atoms): 129 to 1,321 s each on 16 vCPUs (AMD EPYC, Intel Xeon).", "HSE06 single point, 4 runs (165 atoms): 450 to 978 s each on 16 vCPUs (AMD EPYC, Intel Xeon)."]}